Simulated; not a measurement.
{"molecule": "As(SH)2", "what": "The cross section and rate for the ionisation of bis(sulfanyl)arsenic by electrons, with its polarisability, in the gas", "formula": "H2AsS2", "ligands": {"SH": "sulfanyl"}, "about": "Each species is calculated as one molecule in vacuum, in its lowest form found. Molecules are chosen to fill series, and some have never been made.", "series": ["The ions of M(SH)2, in the gas", "The ions of AsX2, in the gas", "The ions of As(SH)ₙ, in the gas"], "method": {"structure": "The lowest form found of the neutral, a doublet, from starts that the learned potential OrbMol-v2 proposed. It was relaxed in ωB97X-D3(BJ), in PySCF.", "cross_section": "The binary-encounter-Bethe (BEB) model of Kim and Rudd (Phys. Rev. A 50, 3954), a formula with no fitted constant, on the binding and kinetic energies of Hartree–Fock orbitals from PySCF 2.15.1. Those are in def2-TZVP. The level with the largest share (93%) of the orbital that ωB97X-D3(BJ)'s ion lacks is moved to ωB97M-V's vertical ionisation energy, as is any that lies above that, and the others keep Hartree–Fock's energies, which are often too deep. The rates depend strongly on those levels, so they're rougher than the peak. It's the total over all the ions that a collision gives, but leaves out excitation followed by autoionisation. Orbitals of like energies are listed together. Atoms beyond Ne have that basis uncontracted, and SBKJC core potentials, after Huo and Kim (Chem. Phys. Lett. 319, 576). Ionisation from those cores is left out.", "on_G₀W₀'s_levels": "The same sum, on ωB97X-D3(BJ)'s orbitals in that basis, with their binding energies from PySCF's G₀W₀ (density-fitted, by analytic continuation), and with no level moved. Each estimates a band of the photoelectron spectrum, without spin–orbit coupling, though beyond about 20 eV a real band often breaks up into satellites. Levels that DFT puts deeper than 40 eV only keep DFT's energies, and are marked so. A level's make-up is Löwdin's, in the free atoms' orbitals. Each spin has levels of its own, which only roughly stand for the ion's multiplets.", "dipole_and_polarisability": "ωB97M-V without its VV10 term, in PySCF, with all electrons in x2c-TZVPPall and diffuse functions. The polarisability is the electronic part alone, from the dipole in small static fields."}, "checks_against_measurements": ["On 13 measured peak cross sections of main-group molecules (etchants, CO2 and halides of Si, Ga, Ge and Sn), BEB on Hartree–Fock's levels is off by a mean of 1.54 Å² (20.6%), and it misses the limits that were set beforehand (20% in values, 50% in their differences, and 85% of those with the right sign). Its mean signed error is -9.8%, and its largest is 3.71 Å². Its differences between related molecules are 38% off, and 10 of the 11 that are clearly not zero have the right sign. On those 13, BEB on G₀W₀'s levels is off by 22.7%, and misses the limits too. On 7 more (alcohols, oxides of nitrogen and C2H2), which are too few to judge, the two are off by 12.5% and 20.6%, or 16.1% and 19.5% with a rough value for SiMe4.", "The rates, and the cross sections away from the peak, aren't checked.", "On 240 measured photoelectron bands up to 20 eV, of 50 small closed-shell molecules with no metal (matched in order), G₀W₀ is off by a mean of 0.24 eV (1.6%) and at most 1.0 eV, which passes the limit of 3% that was set beforehand. On 58 measured first bands of closed shells, many with heavy atoms, G₀W₀ is off by a mean of 0.15 eV (1.3%) and at most 0.5 eV, which passes the limit of 3% that was set beforehand. Radicals' aren't checked.", "On 16 measured polarisabilities (of hydrides, halides, three metallocenes and OsO4), ωB97M-V is off by a mean of 0.31 Å³ (3.6%), which passes the limit of 6% that was set beforehand, as do its trends. It had no case like this one, so this counts as unchecked."], "vertical_ionisation_energy_eV": {"ωB97M-V": 7.56, "PBE0-D3(BJ)": 7.56, "r²SCAN-D4": 7.51, "B2GP-PLYP-D3(BJ)": 7.47, "CCSD(T)": 7.51}, "Hartree–Fock_orbitals_[binding_eV,kinetic_eV,electrons]": [[8.3, 18.0, 1, "moved to the ionisation energy"], [10.0, 18.1, 1], [10.6, 17.7, 2], [11.1, 17.0, 2], [12.4, 15.4, 1], [12.7, 17.7, 2], [14.5, 19.4, 2], [15.5, 16.2, 2], [19.4, 14.0, 1], [20.9, 13.6, 1], [26.2, 12.2, 2], [27.7, 9.8, 2]], "BEB_cross_section_Å²": {"8 eV": 0.0782, "10 eV": 0.444, "12 eV": 1.28, "15 eV": 3.15, "20 eV": 6.13, "30 eV": 9.67, "50 eV": 11.9, "70 eV": 11.9, "100 eV": 11.0, "200 eV": 8.1, "500 eV": 4.48, "1000 eV": 2.65}, "its_peak": {"eV": 59, "Å²": 12.0}, "BEB_rate_coefficient_for_Maxwellian_electrons_m³_per_s": {"kT = 2 eV": {"value": 7.2e-16, "with_the_methods'_highest_and_lowest_ionisation_energies": [7.2e-16, 7.5e-16]}, "kT = 3 eV": {"value": 4.5e-15, "with_the_methods'_highest_and_lowest_ionisation_energies": [4.5e-15, 4.6e-15]}, "kT = 5 eV": {"value": 2.4e-14, "with_the_methods'_highest_and_lowest_ionisation_energies": [2.4e-14, 2.4e-14]}, "kT = 10 eV": {"value": 1e-13, "with_the_methods'_highest_and_lowest_ionisation_energies": [1e-13, 1e-13]}}, "on_G₀W₀'s_levels": {"G₀W₀_levels_[binding_eV,kinetic_eV,electrons,make-up]": [[7.7, 18.0, 1, "61% As 4p, 38% S 3p"], [9.7, 18.5, 1, "92% S 3p"], [10.1, 18.7, 1, "87% S 3p"], [10.4, 17.5, 1, "53% S 3p, 30% As 4p"], [10.7, 16.0, 1, "79% S 3p"], [10.8, 17.9, 1, "61% S 3p, 24% As 4p"], [11.4, 15.5, 1, "62% S 3p, 34% As 4p"], [12.3, 17.7, 2, "68% S 3p, 25% As 4p"], [13.8, 19.6, 2, "56% S 3p, 26% H 1s"], [14.7, 16.2, 2, "53% S 3p"], [17.9, 14.0, 1, "49% As 4s, 26% S 3p"], [18.6, 13.9, 1, "51% As 4s, 21% S 3p"], [22.6, 12.3, 2, "71% S 3s"], [23.8, 9.8, 2, "57% S 3s, 21% As 4s"]], "BEB_cross_section_Å²": {"8 eV": 0.0514, "10 eV": 0.436, "12 eV": 1.47, "15 eV": 3.6, "20 eV": 6.84, "30 eV": 10.7, "50 eV": 13.0, "70 eV": 12.9, "100 eV": 11.9, "200 eV": 8.68, "500 eV": 4.77, "1000 eV": 2.82}, "its_peak": {"eV": 57, "Å²": 13.1}, "BEB_rate_coefficient_for_Maxwellian_electrons_m³_per_s": {"kT = 2 eV": 7.8e-16, "kT = 3 eV": 5e-15, "kT = 5 eV": 2.6e-14, "kT = 10 eV": 1.1e-13}, "agreement": "Its first level, at 7.70 eV, is 2% above ωB97M-V's vertical ionisation energy. Its peak is 9% above that on Hartree–Fock's levels, and its rate at kT = 3 eV is 11% above theirs."}, "in_ωB97M-V": {"dipole_moment_D": 1.6, "mean_polarisability_Å³": 11.6}, "atoms_in_ωB97X-D3(BJ)_Å": "As 0.000 0.000 0.000; S -0.822 0.016 -2.051; H 0.385 0.061 -2.632; S -1.918 0.653 0.882; H -1.610 0.205 2.108", "run_times": ["ωB97X-D3(BJ) relaxations of a neutral species, with its vibrations, and its single points in four functionals and with spin–orbit coupling, and its ions at that structure, its Hartree–Fock orbitals and its dipole in small fields, in PySCF (5 atoms): 318 s on 4 vCPUs (AMD EPYC).", "ωB97X-D3(BJ) single points of a neutral and its cation, with the neutral's Hartree–Fock orbitals and G0W0 levels, in PySCF (5 atoms): 39 s on 4 vCPUs (AMD EPYC)."]}